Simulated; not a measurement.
{"formula": "TiSe2", "space_group": "P-3m1", "property": "relaxed structure and ground state", "method": {"name": "r²SCAN+D4", "program": "dft", "in_general": "The crystal is relaxed with density functional theory in a plane-wave PAW code, using r²SCAN+D4, with spin. That is r²SCAN, a meta-GGA functional, with the D4 correction for dispersion forces. DFT starts from a learned potential's guess (PET-MAD or PET-OMat) where that lies near the starting structure, and from the starting structure too where the guess goes far. A few collinear magnetic orders are tried wherever a moment survives, and the relaxation keeps the starting symmetry unless such an order lowers it. All this is at 0 K, for perfectly ordered crystals, without zero-point energy, spin–orbit coupling or a Hubbard U. D4 adds an attraction between pairs of atoms, whose strength goes by their elements, their numbers of neighbours and their estimated charges, and a term for triples. For many elements the pairs' strength can change abruptly with the number of neighbours, which put steps of up to 40 meV per atom in the energies of their measured crystals as we scaled the cells. Such steps turned up with Be, Na, Mg, K, Ca, Cr, Mn, Fe, Co, Ni, Rb, Sr, Tc, Ru, Pd, In, Sn, Cs, Ba, Eu, Re, Os, Tl and Pb, though seldom with some of them. Smaller ones, of up to about 7 meV per atom, also turned up with some of the other elements, most often Mo and W."}, "values": {"volume_Å3_per_atom": 22.33, "density_g_per_cm3": 5.1, "formation_energy_eV_per_atom": -1.307, "band_gap_eV": 0.0, "magnetic_order": "none"}, "structure": {"cell": {"a": 3.548, "c": 6.144}, "sites": [["Ti", "1a", 0, 0, 0], ["Se", "2d", "1/3", "2/3", 0.2472]], "relaxed_in": "r²SCAN+D4", "starting_structure": "a measured one from the Crystallography Open Database", "before_relaxation": {"space_group": "P-3m1", "cell": {"a": 3.548, "c": 5.998}, "sites": [["Ti", "1a", 0, 0, 0], ["Se", "2d", "1/3", "2/3", 0.25]]}}, "measured": ["Measured at an unlisted temperature: a = 3.548 Å and c = 5.998 Å (Angewandte Chemie (German Edition) 60, 68, 1948; COD 1537860). The relaxed volume is 2.4% larger. In the measured cell, the relaxed fractional coordinates put every atom within 0.02 Å of its measured place."], "notes_on_the_results": {"notes": ["Relaxed TiSe₂: space group P-3m1, 3 atoms in the primitive cell, 22.33 Å³ per atom, 5.10 g/cm³", "Neighbours: Ti has 6 Se at 2.55 Å [TiSe₆ octahedron]. Se has 3 Ti at 2.55 Å. The shortest Ti–Ti distance is 3.55 Å.", "The strongest bonds, judged by their lengths, form layers, and the shortest contact between those is Se–Se at 3.72 Å.", "Formation energy: −1.307 eV per atom, from ω-Ti (space group P6/mmm; r²SCAN+D4 puts this form 18 meV per atom lower than hcp Ti) and trigonal Se (space group P3_121).", "Magnetism: no moments. No lower state came from starting with parallel spins.", "Band gap (r²SCAN+D4): none, as the valence and conduction bands overlap, by at least 0.34 eV. The density of states at the Fermi level, averaged over about 0.1 eV, is 0.16 per eV per atom."]}, "run_times": {"this_calculation": ["r²SCAN+D4 single point, 4 runs (3 atoms): from 3 s (576 k-points, light settings) to 33 s (576 k-points, spin-polarised, light settings) on 4 vCPUs, summing to 50 s.", "r²SCAN+D4 relaxation, 2 runs (3 atoms): 20 s (648 k-points, 9 steps) and 72 s (3,600 k-points, 6 steps) on 4 vCPUs.", "r²SCAN+D4 single point with band energies, 3 runs (3 atoms, 847 k-points): from 3 s (bands at 26 k-points) to 20 s (bands at 1,356 k-points) on 4 vCPUs (Intel Xeon 6975P-C), summing to 34 s.", "Together these used 12 vCPU-minutes."]}}